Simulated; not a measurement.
{"material": "amorphous SiO₂/largely crystalline HfO₂ with an oxide layer of 75% Ge and 25% In", "family": "dipole layers between amorphous silica and largely crystalline hafnia", "design": {"dopant": "In", "codopant": "Ge", "share": 75}, "added_cations_1e14_per_cm2": {"Ge": 5.44, "In": 1.81}, "method": "Learned potentials made this structure. NEP89 quenched the two films, and PET-MAD relaxed them, and then, with every mass set to 25 u, melted the middle of the stack at 5000 K, held it at 3200 K for 4.5 ps, cooled it to 1400 K in 9 ps and then to 100 K, and relaxed it. r²SCAN at 500 eV (PAW, Γ point, dipole correction) then relaxed it for up to 12 steps, towards 0.12 eV/Å. Atoms tagged 0 stayed where the potentials put them, and those tagged 2 moved as one body. The undoped stacks' and crystalline oxides' values were calculated beforehand in the DFT code, with the same PAW files. A threshold shift is the vacuum step of a blank, which is the same stack with a layer of HfO₂, less this stack's.", "check_against_measurements": "This method missed its check: for six elements, differences between mean shifts were 0.32 V off, where 0.25 was allowed and predicting no change gives 0.44. That supports a large change's direction, and not its size. The other quantities are unchecked. No measured shift was compared for Ge. No measured shift was compared for In.", "limits": "There is no silicon channel, gate metal or fixed charge, and the layer was put at the interface by hand. The potentials have no explicit long-range electrostatics. PET-MAD's energies favour large dipoles more than r²SCAN's do, so it probably exaggerates differences between layers. The slab's free faces can set its gap. The melt's height is fixed by an assumed volume for each oxide, which the added thickness mostly repeats.", "note": "This is one small glass. Its step scatters from glass to glass by 0.6 to 1.2 V, depending on the layer, so only the mean of many is a prediction. A state's shares are as the DFT code divides it among the atoms, and another division would give other shares.", "zero_of_the_shifts": "The blank only adds HfO₂ to HfO₂, which should shift nothing, yet its vacuum step lies 0.26 ± 0.05 V from that of the stack with no layer, for an unknown cause. So the zero of these shifts is unsure by about that much, and those from the blank were mostly more negative than the measured ones. This layer's mean shift is negative from the blank and positive from the stack with no layer, so the calculation doesn't show which way it moves a threshold.", "threshold_shift_of_all_cells_V": {"mean": -0.107, "standard_error": 0.071, "cells": 124, "mean_from_the_stack_with_no_layer": 0.168}, "r2SCAN": {"vacuum_step_hafnia_less_silica_eV": -1.749, "slab_gap_eV": 2.884, "highest_filled_state_shares": {"O": 0.94, "Si": 0.06, "Hf": 0.0, "In": 0.0, "Ge": 0.0}, "lowest_empty_state_shares": {"O": 0.52, "Si": 0.03, "Hf": 0.07, "In": 0.28, "Ge": 0.1}, "threshold_shift_V": 0.2, "largest_force_left_eV_per_angstrom": 0.049, "dopants": {"Ge": {"effective_coordination_number": 4.2, "oxygen_bond_angstrom": 1.784, "share_of_its_oxygens_on_Si": 0.17, "share_of_its_oxygens_on_Hf": 0.62}, "In": {"effective_coordination_number": 3.94, "oxygen_bond_angstrom": 2.097, "share_of_its_oxygens_on_Si": 0.12, "share_of_its_oxygens_on_Hf": 0.5}}, "Si_O_Si_bridges": 42, "oxygens_on_one_Si": 11, "O_O_bonds": 0}, "structure_from_the_learned_potentials": {"cell_angstrom": [10.5, 10.5, 29.0], "elements": "O O Si O O O O O O O Si O O O Si Si O O Si Si O O Si Si O O Si O Si Si O Si Si Si Si Si O Si Si O Si O Si O O O O O Si O O O O O O Si O O O O O O O Si O O Si O O O O O Hf O O Hf O O O O O Hf Hf Hf O Hf O O O O Hf O O O Hf O O Hf Hf O O O O O O O Hf O O O Hf Hf Hf O O O O O O O O Hf O O O Hf Hf Hf O Hf O Hf O O Hf O O O O Hf Hf Hf O O In Ge O O O Ge In Ge O O O O O O O Ge O O Ge O O Ge O", "tags": "01011101001011010000100101111100011100000000010100001111011111011111100021121221221111222221221111221121121221112112212122112112122221121122122111111111111111111111111", "positions_angstrom": [[8.918, 8.432, 8.299], [3.31, 10.408, 12.176], [9.775, 1.052, 7.065], [7.785, 10.001, 10.113], [9.839, 8.392, 10.732], [5.552, 0.678, 10.966], [4.837, 8.443, 7.897], [1.063, 6.34, 11.12], [6.283, 1.078, 8.513], [0.777, 1.049, 6.478], [6.219, 8.081, 12.965], [5.702, 6.305, 5.468], [1.076, 10.419, 10.571], [5.033, 6.693, 9.932], [7.134, 6.383, 6.341], [1.717, 10.217, 12.051], [3.78, 4.45, 5.214], [2.109, 9.531, 5.353], [1.842, 8.138, 6.194], [5.511, 2.351, 7.867], [5.334, 8.783, 11.801], [2.535, 3.349, 7.167], [4.111, 5.93, 5.864], [7.921, 3.766, 10.373], [6.579, 3.515, 7.644], [1.319, 8.685, 12.426], [0.526, 1.249, 9.847], [5.834, 3.817, 15.095], [0.248, 7.62, 11.802], [8.517, 8.563, 9.825], [4.159, 5.885, 7.488], [8.142, 3.76, 7.366], [2.794, 3.078, 8.736], [1.872, 2.912, 16.494], [1.269, 5.587, 9.689], [0.062, 2.102, 12.651], [8.94, 2.442, 6.766], [2.239, 0.499, 6.051], [9.228, 8.556, 6.708], [8.087, 7.658, 5.939], [5.133, 6.892, 8.331], [8.111, 5.044, 6.341], [3.501, 2.99, 5.903], [4.367, 2.756, 8.936], [4.866, 2.257, 6.393], [10.435, 2.202, 11.025], [2.849, 6.98, 5.545], [6.632, 4.774, 10.345], [3.508, 9.333, 8.226], [3.264, 0.193, 7.332], [6.653, 6.576, 7.883], [2.259, 8.384, 7.763], [7.491, 9.064, 13.39], [0.497, 5.983, 8.445], [3.118, 3.528, 15.661], [4.489, 9.987, 11.168], [0.204, 7.961, 6.251], [2.35, 4.384, 9.697], [7.574, 2.18, 10.388], [6.468, 6.584, 12.328], [7.561, 7.349, 10.218], [1.144, 0.911, 12.992], [8.663, 4.085, 8.877], [6.847, 0.815, 10.002], [3.69, 9.651, 9.79], [8.43, 3.974, 11.914], [6.432, 6.326, 10.722], [1.845, 1.904, 9.222], [0.488, 3.554, 13.225], [9.102, 10.183, 6.456], [2.8, 1.732, 5.12], [9.939, 0.973, 8.685], [10.362, 7.994, 23.453], [6.878, 1.435, 14.31], [0.542, 6.062, 15.073], [6.861, 2.746, 23.455], [1.8, 5.215, 20.07], [1.614, 4.039, 23.827], [3.362, 1.271, 22.066], [5.343, 7.757, 14.243], [10.36, 9.245, 21.869], [3.362, 2.744, 23.453], [6.902, 4.091, 19.722], [10.258, 9.095, 19.708], [5.796, 8.155, 17.776], [5.036, 6.328, 18.476], [8.612, 1.6, 23.88], [3.362, 6.522, 22.068], [6.863, 6.521, 22.067], [8.61, 9.289, 23.827], [8.612, 5.408, 22.355], [8.732, 0.008, 20.165], [10.362, 6.523, 22.064], [1.61, 1.598, 23.878], [1.346, 9.538, 16.602], [5.42, 1.925, 17.155], [1.911, 3.43, 18.052], [8.608, 1.052, 18.345], [3.362, 7.995, 23.455], [5.111, 1.598, 23.879], [1.351, 7.817, 20.175], [9.771, 7.175, 13.026], [10.361, 1.272, 22.067], [8.731, 4.798, 20.27], [7.677, 2.745, 18.558], [5.112, 6.848, 23.879], [4.673, 8.267, 15.953], [6.861, 9.244, 21.871], [10.361, 3.996, 21.873], [10.207, 9.209, 15.052], [6.603, 8.952, 19.625], [8.496, 10.445, 14.381], [6.863, 7.994, 23.454], [4.896, 10.319, 20.098], [8.07, 0.567, 16.333], [5.107, 4.039, 23.828], [8.608, 4.041, 23.829], [6.7, 0.187, 18.563], [6.862, 1.272, 22.068], [5.024, 5.123, 20.224], [8.614, 6.848, 23.88], [5.112, 0.158, 22.354], [0.517, 7.965, 17.785], [10.41, 10.383, 18.109], [3.361, 3.995, 21.87], [3.439, 3.588, 19.715], [3.22, 8.83, 19.818], [1.61, 0.159, 22.352], [1.715, 1.25, 16.629], [5.111, 5.409, 22.355], [5.111, 9.289, 23.828], [8.61, 0.16, 22.354], [6.861, 3.994, 21.872], [4.508, 4.308, 17.969], [1.543, 1.26, 18.814], [1.61, 9.289, 23.826], [8.489, 8.072, 19.252], [1.666, 2.643, 20.364], [3.362, 9.243, 21.87], [10.362, 2.745, 23.455], [0.106, 3.946, 19.76], [1.611, 5.409, 22.355], [1.61, 6.848, 23.88], [2.651, 9.788, 18.148], [8.734, 6.588, 17.735], [9.885, 7.39, 14.771], [5.44, 10.065, 15.729], [9.232, 1.457, 13.355], [10.179, 2.272, 18.793], [1.37, 6.621, 18.818], [7.396, 3.476, 13.705], [10.408, 4.437, 14.653], [5.024, 7.773, 20.087], [8.709, 4.515, 14.837], [3.511, 1.682, 18.862], [1.52, 10.344, 20.288], [4.631, 6.166, 16.368], [3.066, 7.051, 18.485], [8.524, 7.268, 15.836], [6.268, 1.047, 15.933], [5.413, 2.602, 20.004], [10.481, 5.555, 18.373], [5.237, 1.245, 18.874], [2.749, 8.638, 15.663], [6.978, 5.66, 18.382], [4.608, 4.363, 16.155], [0.457, 3.375, 15.911]]}, "structure_after_r2SCAN": {"cell_angstrom": [10.5, 10.5, 29.0], "elements": "O O Si O O O O O O O Si O O O Si Si O O Si Si O O Si Si O O Si O Si Si O Si Si Si Si Si O Si Si O Si O Si O O O O O Si O O O O O O Si O O O O O O O Si O O Si O O O O O Hf O O Hf O O O O O Hf Hf Hf O Hf O O O O Hf O O O Hf O O Hf Hf O O O O O O O Hf O O O Hf Hf Hf O O O O O O O O Hf O O O Hf Hf Hf O Hf O Hf O O Hf O O O O Hf Hf Hf O O In Ge O O O Ge In Ge O O O O O O O Ge O O Ge O O Ge O", "tags": "01011101001011010000100101111100011100000000010100001111011111011111100021121221221111222221221111221121121221112112212122112112122221121122122111111111111111111111111", "positions_angstrom": [[8.918, 8.432, 8.299], [3.292, 10.344, 12.19], [9.775, 1.052, 7.065], [7.719, 9.944, 10.102], [9.796, 8.425, 10.742], [5.534, 0.653, 10.98], [4.837, 8.443, 7.897], [1.038, 6.353, 10.998], [6.283, 1.078, 8.513], [0.777, 1.049, 6.478], [6.144, 7.945, 12.899], [5.702, 6.305, 5.468], [1.095, 10.387, 10.544], [5.028, 6.663, 9.919], [7.134, 6.383, 6.341], [1.698, 10.158, 12.035], [3.78, 4.45, 5.214], [2.109, 9.531, 5.353], [1.842, 8.138, 6.194], [5.511, 2.351, 7.867], [5.306, 8.718, 11.75], [2.535, 3.349, 7.167], [4.111, 5.93, 5.864], [7.899, 3.72, 10.348], [6.579, 3.515, 7.644], [1.282, 8.629, 12.4], [0.546, 1.223, 9.828], [5.567, 3.626, 14.833], [0.221, 7.579, 11.74], [8.483, 8.528, 9.816], [4.159, 5.885, 7.488], [8.142, 3.76, 7.366], [2.794, 3.078, 8.736], [1.668, 2.629, 16.332], [1.255, 5.577, 9.589], [0.002, 2.007, 12.612], [8.94, 2.442, 6.766], [2.239, 0.499, 6.051], [9.228, 8.556, 6.708], [8.087, 7.658, 5.939], [5.133, 6.892, 8.331], [8.111, 5.044, 6.341], [3.501, 2.99, 5.903], [4.367, 2.756, 8.936], [4.866, 2.257, 6.393], [10.426, 2.158, 10.997], [2.849, 6.98, 5.545], [6.59, 4.698, 10.275], [3.508, 9.333, 8.226], [3.264, 0.193, 7.332], [6.653, 6.576, 7.883], [2.259, 8.384, 7.763], [7.429, 8.887, 13.335], [0.506, 5.935, 8.322], [2.872, 3.29, 15.472], [4.473, 9.954, 11.17], [0.204, 7.961, 6.251], [2.342, 4.386, 9.665], [7.592, 2.125, 10.376], [6.439, 6.466, 12.27], [7.582, 7.268, 10.202], [1.099, 0.838, 12.979], [8.663, 4.085, 8.877], [6.821, 0.782, 9.999], [3.678, 9.646, 9.788], [8.348, 3.932, 11.906], [6.429, 6.247, 10.668], [1.866, 1.887, 9.222], [0.377, 3.466, 13.198], [9.102, 10.183, 6.456], [2.8, 1.732, 5.12], [9.939, 0.973, 8.685], [10.205, 7.646, 23.247], [6.772, 1.245, 14.179], [0.336, 5.866, 15.053], [6.704, 2.398, 23.25], [1.644, 4.899, 19.867], [1.457, 3.691, 23.622], [3.204, 0.923, 21.86], [5.218, 7.576, 14.125], [10.203, 8.897, 21.664], [3.204, 2.396, 23.248], [6.747, 3.772, 19.519], [10.101, 8.751, 19.502], [5.637, 7.864, 17.589], [4.878, 6.024, 18.276], [8.455, 1.252, 23.674], [3.204, 6.174, 21.862], [6.706, 6.173, 21.862], [8.453, 8.941, 23.622], [8.455, 5.06, 22.149], [8.568, -0.343, 19.971], [10.205, 6.175, 21.858], [1.453, 1.25, 23.672], [1.203, 9.264, 16.426], [5.308, 1.691, 16.978], [1.731, 3.134, 17.888], [8.463, 0.727, 18.176], [3.205, 7.647, 23.249], [4.954, 1.25, 23.673], [1.186, 7.479, 19.991], [9.746, 7.013, 12.911], [10.204, 0.924, 21.861], [8.573, 4.489, 20.061], [7.547, 2.421, 18.4], [4.955, 6.5, 23.674], [4.471, 8.028, 15.804], [6.704, 8.896, 21.665], [10.204, 3.648, 21.667], [10.069, 9.013, 14.926], [6.45, 8.634, 19.412], [8.43, 10.299, 14.247], [6.706, 7.646, 23.249], [4.729, 10.001, 19.893], [7.91, 0.278, 16.177], [4.95, 3.691, 23.622], [8.451, 3.693, 23.624], [6.542, -0.114, 18.378], [6.705, 0.924, 21.862], [4.867, 4.804, 20.012], [8.457, 6.5, 23.674], [4.954, -0.19, 22.149], [0.378, 7.673, 17.605], [10.258, 10.073, 17.927], [3.204, 3.647, 21.664], [3.281, 3.28, 19.514], [3.066, 8.505, 19.619], [1.453, -0.189, 22.146], [1.538, 0.97, 16.45], [4.954, 5.061, 22.15], [4.954, 8.941, 23.622], [8.453, -0.188, 22.149], [6.704, 3.646, 21.666], [4.304, 4.032, 17.754], [1.39, 0.946, 18.645], [1.452, 8.941, 23.62], [8.327, 7.733, 19.045], [1.517, 2.328, 20.181], [3.204, 8.895, 21.665], [10.204, 2.397, 23.25], [-0.053, 3.63, 19.555], [1.454, 5.061, 22.15], [1.453, 6.5, 23.674], [2.537, 9.484, 17.948], [8.554, 6.252, 17.515], [9.722, 7.208, 14.652], [5.196, 9.852, 15.586], [9.16, 1.336, 13.255], [10.026, 1.936, 18.645], [1.212, 6.307, 18.617], [7.223, 3.343, 13.596], [10.214, 4.25, 14.63], [4.879, 7.452, 19.892], [8.512, 4.297, 14.837], [3.355, 1.382, 18.638], [1.369, 10.003, 20.082], [4.426, 5.913, 16.175], [2.909, 6.748, 18.298], [8.333, 7.083, 15.676], [6.109, 0.781, 15.755], [5.252, 2.291, 19.802], [10.31, 5.252, 18.184], [5.079, 0.939, 18.666], [2.55, 8.342, 15.441], [6.804, 5.323, 18.158], [4.368, 4.124, 15.94], [0.219, 3.091, 15.824]]}, "run_times": ["melt and quench of 2 cells with the learned potential PET-MAD, 64 runs (167 atoms): 2,345 to 8,513 s each on 4 vCPUs (AMD EPYC, Intel Xeon).", "r²SCAN relaxation, 126 runs (167 atoms): 116 to 744 s each on 16 vCPUs (AMD EPYC, Intel Xeon).", "HSE06 single point, 4 runs (167 atoms): 436 to 985 s each on 16 vCPUs (AMD EPYC, Intel Xeon).", "r²SCAN relaxation (167 atoms): 988 s on 16 vCPUs (Intel Xeon)."]}